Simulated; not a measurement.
{"formula": "CrMn2Ni", "space_group": "P4/mmm", "property": "Bader charges", "method": {"name": "r²SCAN, with Bader's analysis of the density", "program": "our DFT code", "known_error": "In our tests on over 100 crystals, our DFT code's and VASP's mean charges of an element differed by 0.01 e in the median, and by about 0.3 e at most, in perchlorates, where our DFT code's match a calculation with all the electrons."}, "notes": ["A Bader charge is not an oxidation state: in a salt it's usually smaller, and in an alloy it also counts how the atoms share the space.", "Our own script averages the atoms' charges, and gives any maximum of the density on a bond between two like atoms of a non-metal or metalloid to those atoms.", "Electrons between the atoms, as in an electride, count as an atom's unless the density has a maximum there.", "The remaining notes are on the crystal's structure and ground state.", "r²SCAN can give a metal moments that are too large, or that the real one lacks, and can choose the wrong order.", "r²SCAN's large moments on Mn made several metals' volumes over 5% too large in our tests."], "values": {"mean_charges_e": {"Cr": 0.2, "Mn": 0.24, "Ni": -0.68}, "mean_basin_volumes_Å3": {"Cr": 13.0, "Mn": 12.6, "Ni": 14.1}}, "structure": {"cell": {"a": 3.001, "c": 5.807}, "sites": [["Cr", "1a", 0, 0, 0], ["Mn", "2h", 0.5, 0.5, 0.259], ["Ni", "1b", 0, 0, 0.5]], "relaxed_in": "r²SCAN", "starting_structure": "a calculated one from the Alexandria database"}, "ground_state": {"method": "r²SCAN", "program": "our DFT code", "energy_above_hull_meV_per_atom": 0, "magnetic_order": "ferrimagnetic"}, "run_times": {"this_property": ["Our DFT code, r²SCAN single point with Bader charges (4 atoms, 3,872 k-points, spin-polarised): 2.5 min on 4 vCPUs (Intel Xeon)."]}}